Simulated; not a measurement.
{"defect": "interstitial O", "place": "0.7 Å into the GaAs from interface 2, the lower cation-terminated (001) face of GaAs under Al₂O₃", "stack": "Al₂O₃ on Ga-terminated GaAs(001)", "series": ["interstitial O in a stack of Al₂O₃ on Ga-terminated GaAs(001), by its depth at interface 2, the lower cation-terminated (001) face of GaAs under Al₂O₃"], "model": "The clean cell has 257 atoms and is 11.3 × 11.3 Å in the plane. It repeats 18 Å of GaAs and 13 Å of amorphous Al₂O₃, with no vacuum. The cell is a periodic stack of 18 Å of GaAs(001), at its own r²SCAN lattice in the plane, and 13 Å of amorphous Al₂O₃, of about 3.2 g/cm³. The channel's two faces have 31 Ga–O and 2 Ga–H bonds. The film has just enough oxygen to close every shell. The learned potentials NEP89 and PET-MAD melted the film and cooled it over about 140 ps, with restraints that kept the faces' chosen bonds, the layers and a small dipole, and kept it from crystallising. It was chosen from several such quenches for a clean gap and a weak field in the channel, in r²SCAN. r²SCAN made and undid 24 defects in it, to let it settle, and relaxed its atoms and its period. A real interface has many local structures, and this is only one model.", "method": "Plane-wave PAW DFT in our DFT code, with waves that fade out about a cutoff of 510 eV and end at 561, the one k-point (¼, ¼, ¼) and 0.01 eV of Gaussian smearing. The meta-GGA r²SCAN and the screened hybrid HSE06 each relaxed all the atoms, at a fixed lattice. The learned potential PET-MAD, which knows no charge, relaxed 76 starts near this site and proposed 32 forms. Rough neutral single points, and then the relaxed states' orbitals, suggested which charges could be stable with the Fermi level between about -1.6 and 2.7 eV on HSE06's scale below. No charge past ±4 was tried, nor past ±2 in a cell that differs from the clean one only by an O atom or an added H. r²SCAN relaxed the likeliest forms, and some that were built by rule, with the charge +1, 0, −1 or −2. In each charge that it held, it also relaxed any new form among the lowest two that another learned potential found from those forms and 32 or more distortions. That search had two rounds, whose starts and forms are counted together, repeats included. The second had more and other distortions, and handed up to twice as many forms to r²SCAN. HSE06 relaxed the lowest of them and further starts, with the charge +1, 0, −1 or −2. Each charge's lowest state was then solved again, in every functional, with a free spin and a search for lower electronic states. A charge counts only if it stays at the defect. Its periodic images are removed by this study's own solution of Komsa and Pasquarello's model, with a Gaussian charge and a fitted dipole between layers of calculated permittivity, lined up at the far atoms. As a check, HSE06 relaxed each state again in a cell of twice the area, without that search. A layer's band edges are calculated apart, in the same functional on a k-mesh, and lined up by the potential at its inner atoms. They are the bulk material's, and lack a thin layer's confinement, though a monolayer's are those of the lone sheet. A crystal's have r²SCAN's shift from spin–orbit coupling, which nothing else has, and a glass's lie in the tails of its bands. No energy has vibrations or temperature.", "known_errors": "Against 10 measured levels of dangling bonds at Si and SiC under SiO₂, HSE06 was 0.58 eV off on average (28% of the gap). That failed our check, as it did no better between like cases than predicting no change. On Si its +1/0 levels were on average 0.31 eV too low (28%), and its 0/−1 levels 0.13 eV too high (12%). On SiC those of a C adatom over a second-layer C, which may not be the measured centre, were 2.01 eV too high (62%). Against 46 measured levels of main-group defects in bulk crystals, placed in the middle of such stacks' channels, HSE06 gave a value for 43, and was 0.13 eV off on average (7% of the gap). That missed our marks, but beat predicting no change between like cases. Against 24 measured levels of transition metals placed likewise, HSE06 was 0.18 eV off on average (13% of the gap). That passed our check. Against 9 measured levels in insulators, which are less surely assigned, HSE06 gave a value for 7, and was 0.54 eV off on average (8% of the insulator's calculated gap), mostly too low. That missed our marks, but beat predicting no change between like cases. Against 36 measured valence offsets at insulators, HSE06 was 0.73 eV off on average (36% of their size), mostly too low. That missed our marks, but beat predicting no change between like cases. HSE06's isotropic hyperfine couplings were a median of 22% from 9 measured ones. That missed our marks, but beat predicting no change between like cases. This stack's HSE06 barrier for holes from GaAs into amorphous Al₂O₃, as a mean over its interfaces, is 0.04 eV (1%) under the median of 3 laboratories' measurements, which span 0.7 eV. This stack's HSE06 barrier for electrons from the valence edge of GaAs into amorphous Al₂O₃, as a mean over its interfaces, is 0.83 eV (24%) under the median of 2 laboratories' measurements. A 4×4 k-mesh moved r²SCAN's formation energies of seven defects by up to 0.03 eV (about 1%) in a stack on Si that is 12 Å wide, and a Si vacancy's by 0.18 eV (about 5%) in one of 11 Å. The search for forms had one round unless the method says two, and it can miss a lower one, above all in a glass. After one round, a harder search put some charge over 0.1 eV lower in r²SCAN in 18 of 70 random defects, by 0.55 eV on average (19% of those formation energies) and up to 1.3. After two, a third round did so in 8 of 50 others, by 0.47 eV on average (23% of those formation energies) and up to 1.0. A state with fewer than two unpaired electrons had our DFT code's light search for lower electronic states, and its standard one lowered none of 180 such states. In 139 defects, VASP's r²SCAN levels on the same structures differed by 0.02 eV on average (0.8% of the first layer's HSE06 gap).", "notes": ["In HSE06's charge 0 the added atom has displaced one of the stack's own, which leaves O186 as the interstitial. ", "The defect may have further levels in its own layer's wider gap, since a charge whose orbital lies in the bands of GaAs can't be kept on it here.", "In charge −2 it lies 1.9 Å into the amorphous Al₂O₃ from interface 2, the lower cation-terminated (001) face of GaAs under Al₂O₃."], "conventions": "Edges, levels and orbitals count from each functional's own valence edge of GaAs, where that layer comes nearest to the defect. A formation energy has the Fermi level there, and exchanges atoms with O₂ molecules. Atoms keep their numbers in the clean stack. The near atoms' places count from the defect's centre, with z across the layers. Each is at its periodic image nearest that, so a bond may cross the cell's edge. An IAO charge is an atom's charge in our DFT code's intrinsic atomic orbitals. A distortion includes any shift of whole layers against each other, which so small a cell can exaggerate.", "band_edges_eV": {"HSE06": {"GaAs": {"valence": 0.0, "conduction": 1.25}, "amorphous Al₂O₃": {"valence": -2.75, "conduction": 2.69}}, "HISS": {"GaAs": {"valence": 0.0, "conduction": 1.62}, "amorphous Al₂O₃": {"valence": -3.25, "conduction": 3.26}}, "TASK": {"GaAs": {"valence": 0.0, "conduction": 1.56}, "amorphous Al₂O₃": {"valence": -2.31, "conduction": 3.81}}, "r²SCAN": {"GaAs": {"valence": 0.0, "conduction": 0.85}, "amorphous Al₂O₃": {"valence": -2.14, "conduction": 2.23}}, "G₀W₀ from HSE06, in the bulk crystal, on HSE06's scale, with no like correction to the defect's levels": {"known_error": "G₀W₀'s edges aren't shown to be better than the hybrids'. It has no vertex terms or vibrations, its gap of Si is 1.41 eV, or 26% over the 1.12 measured at room temperature, and a start from r²SCAN made seven crystals' gaps 6 to 15% narrower.", "GaAs": {"valence": -0.58, "conduction": 0.91}}}, "lowest held charges as the Fermi level rises through the gap of GaAs": {"HSE06": ["0", "−2"], "HISS": ["0", "−2"], "TASK": ["0", "−2"], "r²SCAN": ["0", "−2"]}, "charge_transition_levels": [{"charges": "0/−2", "eV": {"HSE06": 0.8, "HISS": 1.0, "TASK": 0.55, "r²SCAN": 0.49}, "against GaAs": {"in the gap": ["HSE06", "HISS", "TASK", "r²SCAN"]}, "in_HSE06": {"both_charges_can_be_the_lowest": true, "mass_weighted_distortion_angstrom_root_u": 21.0, "note": "The two charges differ in their bonds, so the distortion and any relaxation energy include that rebonding, which may have a barrier.", "from the edges of GaAs, eV": {"over_valence": 0.8, "under_conduction": 0.44}, "from the edges of amorphous Al₂O₃, eV": {"over_valence": 3.56, "under_conduction": 1.88}, "eV in a cell of twice the area": 0.85}}], "charge_states": [{"charge": "0", "formation_energy_eV": {"HSE06": -1.62, "HISS": -1.87, "r²SCAN": -1.79}, "in_HSE06": {"net_spin_moment_mu_B": 0, "atoms": [{"atom": "O258", "bonds_angstrom": {"Al252": 1.79, "Al230": 1.938, "Al136": 2.0, "Al205": 2.208}, "bond_angles_degrees": [82.7, 89.0, 95.4, 97.1, 116.0, 148.6], "iao_charge": -0.87}, {"atom": "Ga6", "bonds_angstrom": {"O186": 1.805, "O120": 1.85, "O126": 1.889, "As13": 2.354}, "bond_angles_degrees": [103.0, 106.5, 106.9, 107.5, 115.7, 116.4], "iao_charge": 0.9, "iao_charge_in_the_clean_stack": 0.66}, {"atom": "As14", "bonds_angstrom": {"O186": 1.762, "Ga17": 2.496, "Ga3": 2.512, "Ga24": 2.521}, "bond_angles_degrees": [93.3, 101.9, 104.9, 105.9, 123.8, 129.1], "iao_charge": 0.49, "iao_charge_in_the_clean_stack": -0.1}, {"atom": "Al136", "bonds_angstrom": {"O199": 1.806, "O123": 1.826, "O258": 2.0, "O250": 2.027, "O202": 2.035, "O174": 2.088}, "iao_charge": 1.3, "iao_charge_in_the_clean_stack": 1.29}, {"atom": "O186", "bonds_angstrom": {"As14": 1.762, "Ga6": 1.805}, "bond_angles_degrees": [126.1], "iao_charge": -0.79, "iao_charge_in_the_clean_stack": -0.88}, {"atom": "Al205", "bonds_angstrom": {"O129": 1.786, "O187": 1.843, "O225": 1.904, "O202": 1.917, "O130": 1.961, "O258": 2.208}, "iao_charge": 1.3, "iao_charge_in_the_clean_stack": 1.3}, {"atom": "Al230", "bonds_angstrom": {"O187": 1.768, "O250": 1.795, "O126": 1.817, "O258": 1.938, "O232": 2.053}, "iao_charge": 1.33, "iao_charge_in_the_clean_stack": 1.32}, {"atom": "Al252", "bonds_angstrom": {"O120": 1.758, "O225": 1.772, "O127": 1.779, "O258": 1.79}, "bond_angles_degrees": [88.5, 89.3, 99.2, 103.5, 136.0, 151.1], "iao_charge": 1.36, "iao_charge_in_the_clean_stack": 1.36}], "new_bonds_angstrom": {"Ga6–O186": 1.8, "As14–O186": 1.76, "Al136–O258": 2.0, "Al205–O258": 2.21, "Al230–O258": 1.94, "Al252–O258": 1.79}, "broken_bonds_angstrom": {"Ga6–As14": 3.18, "Al136–O186": 4.11, "O186–Al205": 5.51, "O186–Al230": 3.44, "O186–Al252": 3.92}, "largest_move_of_a_host_atom_angstrom": {"within 5 Å": 3.35, "beyond": 0.19}, "included_correction_for_periodic_images_eV": 0.0, "near_atoms_angstrom": {"O258": [0.0, 0.0, 0.0], "Al252": [-1.65, 0.37, 0.59], "Al230": [0.4, -1.87, -0.3], "Al136": [1.79, 0.67, -0.6], "Al205": [-0.99, 0.07, -1.97], "O187": [-0.68, -1.73, -1.69], "O250": [2.06, -1.34, -0.71], "O202": [0.8, 0.64, -2.37], "O225": [-2.56, 0.03, -0.9], "O120": [-1.65, -0.24, 2.23], "O199": [1.33, 2.41, -0.69], "O126": [-0.43, -2.73, 1.07], "O130": [-1.26, 2.01, -1.87], "O123": [2.84, 0.87, 0.88], "Ga6": [-0.65, -1.74, 2.66], "O186": [1.03, -1.15, 3.0], "Al257": [0.36, 2.6, -2.2], "O127": [-2.92, 1.53, 1.04], "Ga3": [2.36, 1.87, 2.42], "O174": [3.37, 0.73, -1.96], "O232": [0.48, -3.82, -0.95], "O129": [-1.78, -0.27, -3.54], "As14": [1.46, 0.19, 4.06], "As13": [-1.75, -2.85, 4.42], "Ga24": [-0.2, 1.47, 5.46], "Ga17": [2.71, -1.28, 5.65]}}, "change of HSE06's formation energy in a cell of twice the area, eV": -0.11, "higher_forms_without_the_electronic_search": {"r²SCAN": [{"eV_higher": 0.27, "net_spin_moment_mu_B": 0, "new_bonds_angstrom": {"Ga3–O122": 1.88, "Ga6–O186": 1.82, "As14–O186": 1.77, "O119–Al136": 1.84, "Al136–O258": 1.83, "Al230–O258": 1.93, "Al252–O258": 1.81}, "broken_bonds_angstrom": {"Ga3–O119": 3.52, "Ga6–As14": 3.18, "Al136–O174": 3.5, "Al136–O186": 3.57, "Al136–O202": 3.25, "Al136–O250": 3.47, "O186–Al205": 5.57, "O186–Al230": 3.27, "O186–Al252": 3.84, "Al230–O232": 2.48}}, {"eV_higher": 2.83, "net_spin_moment_mu_B": 0, "new_bonds_angstrom": {"Al133–O225": 2.26, "O186–O258": 1.45, "Al205–O258": 1.95, "Al252–O258": 1.76}, "broken_bonds_angstrom": {"O186–Al205": 2.84, "O186–Al252": 2.76}}, {"eV_higher": 3.17, "net_spin_moment_mu_B": 0, "new_bonds_angstrom": {"Ga6–O186": 2.15, "Al136–O258": 2.03, "O186–O258": 1.49, "Al252–O258": 1.9}, "broken_bonds_angstrom": {"Al136–O186": 2.86, "Al148–O232": 2.43, "O186–Al205": 3.07}}, {"eV_higher": 3.25, "net_spin_moment_mu_B": 0, "new_bonds_angstrom": {"O171–Al185": 2.12, "O186–O258": 1.48, "Al252–O258": 1.78}, "broken_bonds_angstrom": {"O186–Al252": 2.36}}]}}, {"charge": "−2", "formation_energy_eV": {"HSE06": -0.01, "HISS": 0.13, "r²SCAN": -0.81}, "in_HSE06": {"net_spin_moment_mu_B": 0, "atoms": [{"atom": "O258", "bonds_angstrom": {"Al257": 1.732, "Al252": 1.755}, "bond_angles_degrees": [110.1], "iao_charge": -0.95}, {"atom": "O186", "bonds_angstrom": {"Al230": 1.822, "Al252": 1.921, "Al136": 1.925}, "bond_angles_degrees": [96.2, 126.4, 130.7], "iao_charge": -0.9, "iao_charge_in_the_clean_stack": -0.88}, {"atom": "Al205", "bonds_angstrom": {"O129": 1.778, "O225": 1.817, "O202": 1.822, "O187": 1.874, "O130": 2.032}, "iao_charge": 1.31, "iao_charge_in_the_clean_stack": 1.3}, {"atom": "O202", "bonds_angstrom": {"Al165": 1.744, "Al205": 1.822, "Al136": 1.942}, "bond_angles_degrees": [94.4, 118.0, 147.0], "iao_charge": -0.9, "iao_charge_in_the_clean_stack": -0.86}, {"atom": "Al257", "bonds_angstrom": {"O130": 1.71, "O258": 1.732, "O199": 1.779, "O151": 1.793}, "bond_angles_degrees": [87.6, 97.8, 109.5, 111.8, 114.8, 133.0], "iao_charge": 1.29, "iao_charge_in_the_clean_stack": 1.31}, {"atom": "O214", "bonds_angstrom": {"Al141": 1.825, "Al180": 1.834, "Al203": 1.885}, "bond_angles_degrees": [90.5, 95.1, 156.7], "iao_charge": -0.89, "iao_charge_in_the_clean_stack": -0.85}], "new_bonds_angstrom": {"O171–Al185": 2.03, "Al252–O258": 1.75, "Al257–O258": 1.73}, "broken_bonds_angstrom": {"O186–Al205": 2.62, "O202–Al257": 2.81, "O214–Al257": 3.43}, "largest_move_of_a_host_atom_angstrom": {"within 5 Å": 1.27, "beyond": 0.87}, "localised_orbitals": [{"eV": -1.34, "spin": "both", "filling": 1.0, "share_on_the_near_atoms": 0.44, "largest_shares": {"O258": 0.28, "O199": 0.09}}], "included_correction_for_periodic_images_eV": 0.19, "near_atoms_angstrom": {"O186": [0.14, -0.03, 0.27], "Al230": [0.37, -1.77, -0.23], "Al252": [-1.53, 0.85, 0.63], "Al136": [1.75, 0.64, -0.56], "Al205": [-1.04, 0.02, -2.08], "O202": [0.75, 0.34, -2.2], "O187": [-0.77, -1.76, -1.58], "O225": [-2.36, 0.27, -0.86], "O250": [2.08, -1.45, -0.62], "O258": [-1.04, 2.52, 0.42], "O120": [-1.59, 0.04, 2.26], "O199": [1.41, 2.43, -0.58], "O126": [-0.32, -2.64, 1.21], "Al257": [-0.27, 2.72, -1.12], "Ga6": [-0.49, -1.38, 2.65], "O123": [2.84, 0.81, 0.94], "O130": [-1.24, 2.03, -2.34], "Al165": [2.17, 0.33, -3.22], "O129": [-1.87, -0.39, -3.59], "O151": [0.2, 4.43, -1.4], "O214": [0.22, 3.56, -4.41], "Al203": [0.81, 4.75, -3.07], "Al180": [1.95, 3.12, -4.8], "Al141": [-1.4, 4.38, -4.64]}}, "change of HSE06's formation energy in a cell of twice the area, eV": -0.03, "higher_forms_without_the_electronic_search": {"r²SCAN": [{"eV_higher": 0.04, "net_spin_moment_mu_B": 0, "new_bonds_angstrom": {"Ga8–O258": 1.83, "O171–Al185": 2.01, "Al252–O258": 1.75}, "broken_bonds_angstrom": {"Ga8–As16": 3.05}}, {"eV_higher": 0.24, "net_spin_moment_mu_B": 0, "new_bonds_angstrom": {"Ga8–O258": 1.95, "Al133–O225": 1.89, "Al244–O258": 1.97, "Al252–O258": 1.75}, "broken_bonds_angstrom": {"O225–Al252": 2.91}}, {"eV_higher": 0.51, "net_spin_moment_mu_B": 0, "new_bonds_angstrom": {"Ga3–O258": 1.86, "O171–Al185": 2.03, "Al252–O258": 1.77}, "broken_bonds_angstrom": {"Ga3–As11": 3.53}}]}}], "to_add_to_HSE06's_formation_energies_eV": {"with O from amorphous Al₂O₃ that is in equilibrium with the element Al": 5.0}, "charges_tried_and_not_held": {"HSE06": {"+1": "a hole lay in the stack's own filled states, wholly or in part", "−1": "a hole lay in the stack's own filled states, wholly or in part"}, "r²SCAN": {"+1": "a hole lay in the stack's own filled states, wholly or in part", "−1": "a hole lay in the stack's own filled states, wholly or in part"}}, "agreement_of_the_functionals": {"formation_energies_of_one_sign": "1 of 2"}, "run_times": ["r²SCAN relaxation in our DFT code, 11 runs (257 to 258 atoms): 99 to 1,929 s each on 16 vCPUs (AMD EPYC, Intel Xeon).", "search of the defect's forms with the learned potential PET-MAD, 2 runs (258 atoms): 379 to 618 s each on 16 vCPUs (AMD EPYC).", "r²SCAN single point with a search for lower states in our DFT code (257 atoms): 109 s on 32 vCPUs (AMD EPYC).", "r²SCAN rough single points on the proposed forms in our DFT code, 7 runs (258 atoms): 149 to 260 s each on 16 vCPUs (AMD EPYC, AMD EPYC 9755, Intel Xeon, Intel Xeon 6975P-C).", "relaxations with a learned potential, and not DFT, 4 runs (258 atoms): 6 to 16 s each on one shared H100.", "r²SCAN relaxation in our DFT code, 8 runs (257 to 258 atoms): 15 to 32 s each on one H100.", "r²SCAN single point with a search for lower states in our DFT code, 2 runs (258 atoms): 14 to 16 s each on one H100.", "HSE06 relaxation in our DFT code, 2 runs (257 to 514 atoms): 25 to 57 s each on one H200.", "HSE06 single point with a search for lower states in our DFT code (257 atoms): 46 s on one H200.", "HSE06 relaxation in our DFT code, 7 runs (258 to 515 atoms): 18 to 129 s each on one H100.", "HSE06 single point with a search for lower states in our DFT code, 2 runs (258 atoms): 51 to 61 s each on one H100.", "HISS single point with a search for lower states in our DFT code, 2 runs (258 atoms): 65 to 66 s each on one H100.", "HISS single point with a search for lower states in our DFT code (257 atoms): 120 s on one H200.", "TASK single point with a search for lower states in our DFT code, 2 runs (258 atoms): 15 to 18 s each on one H100.", "TASK single point with a search for lower states in our DFT code (257 atoms): 106 s on 32 vCPUs (AMD EPYC)."]}